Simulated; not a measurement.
{"formula": "PdS2", "space_group": "Pbca", "property": "relaxed structure and ground state", "method": {"name": "vdW-DF-cx", "program": "VASP 6.6.1", "in_general": "The crystal is relaxed with density functional theory in VASP, a plane-wave PAW code, using vdW-DF-cx, a nonlocal van der Waals functional, with spin. DFT starts from a learned potential's guess (PET-MAD or PET-OMat) where that lies near the starting structure, and from the starting structure too where the guess goes far. A few collinear magnetic orders are tried wherever a moment survives, and the relaxation keeps the starting symmetry unless such an order lowers it. All this is at 0 K, for perfectly ordered crystals, without zero-point energy, spin–orbit coupling or a Hubbard U. VASP gives the energies, forces and stresses, and our own optimiser moves the atoms and the cell, with the stress corrected for the finite cutoff."}, "structure": {"cell": {"a": 5.484, "b": 5.562, "c": 7.287}, "sites": [["Pd", "4a", 0, 0, 0], ["S", "8c", 0.1053, 0.1106, 0.4137]], "relaxed_in": "vdW-DF-cx", "starting_structure": "a measured one from the Crystallography Open Database", "before_relaxation": {"space_group": "Pbca", "cell": {"a": 5.46, "b": 5.541, "c": 7.531}, "sites": [["Pd", "4a", 0, 0, 0], ["S", "8c", 0.107, 0.112, 0.425]]}}, "values": {"volume_Å3_per_atom": 18.53, "density_g_per_cm3": 5.1, "formation_energy_eV_per_atom": -0.312, "band_gap_eV": 0.0, "magnetic_order": "none"}, "measured": ["Measured at an unlisted temperature: a = 5.460 Å, b = 5.541 Å and c = 7.531 Å (Grønvold and Røst, Acta Crystallographica 10, 329, 1957; COD 2310589). The relaxed volume is 2.5% smaller. In the measured cell, the relaxed fractional coordinates put every atom within 0.09 Å of its measured place."], "notes_on_the_results": {"notes": ["Relaxed PdS₂: space group Pbca, 12 atoms in the primitive cell, 18.53 Å³ per atom, 5.10 g/cm³", "Neighbours: Pd has 6 S (2 at 2.33, 2 at 2.34 and 2 at 3.13 Å) [PdS₄ square, angles 87 to 93°; 4 more S at 3.43 to 3.50 Å]. S has 1 S at 2.10 Å and 3 Pd (1 at 2.33, 1 at 2.34 and 1 at 3.13 Å). The shortest Pd–Pd distance is 3.91 Å.", "The strongest bonds, judged by their lengths, form layers, and the shortest contact between those is Pd–S at 3.13 Å.", "Formation energy: −0.312 eV per atom, from fcc Pd (space group Fm-3m) and orthorhombic S₈ (space group Fddd).", "Magnetism: no moments. No lower state came from starting with parallel spins.", "Band gap (vdW-DF-cx): none, as the valence and conduction bands overlap, by at least 0.23 eV. The density of states at the Fermi level, averaged over about 0.1 eV, is 0.12 per eV per atom."]}, "run_times": {"this_calculation": ["VASP, vdW-DF-cx single point, 3 runs (12 atoms, light settings): from 52 s (24 k-points, spin-polarised) to 1.8 min (96 k-points, spin-polarised) on 16 vCPUs, summing to 3.7 min.", "The learned potential PET-OMat, finite-difference Hessian to precondition DFT's relaxation, 3 runs (12 atoms): 9 to 11 s each on 4 vCPUs (AMD EPYC), summing to 30 s.", "VASP, vdW-DF-cx relaxation, 3 runs (12 atoms): from 4.4 min (36 k-points, 6 steps) to 4.8 min (200 k-points, 3 steps) on 16 vCPUs (AMD EPYC), summing to 14 min.", "VASP, vdW-DF-cx single point with band energies (12 atoms, 200 k-points, bands at 456 k-points): 7.0 min on 16 vCPUs (Intel Xeon).", "Together these used 6.6 vCPU-hours."]}}